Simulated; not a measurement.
{"material": "I4/mmm MoSi₂(001) on I4₁md NbP(001)", "family": "joints between two conductors", "design": {"substrate": "NbP", "film": "MoSi2", "fit": 1}, "method": "One abrupt interface between two stoichiometric slabs in vacuum, at 0 K, with the film strained to the substrate. Indices are on the axes of each space group's standard setting. Each crystal was relaxed beforehand in r²SCAN+rVV10 in VASP. The learned potential PET-MAD ranked its faces and endings, and with D3 chose the arrangement, and but for magnetic metals and some other magnets set the film's thinning and inner displacements and each slab's far face, which DFT holds as they are. On earlier builds of our DFT code (PAW, 480 eV, dipole correction), r²SCAN+rVV10 first relaxed up to 6 Å on each side of the interface, and the same atoms of each slab alone, for up to three pairs of endings. The reported pair is the one that then had the highest work of separation less the cost of its two cuts, which is the potential's less what the bare slabs gain in DFT. The (001) of NbP is cut with its metal outermost. Wherever its bare slab's outer plane isn't yet wholly of P, the method starts that slab again with its outer bilayer slid and turned over, so that each Nb lies over an atom of P in the next bilayer, and each P over one of Nb. The film is then joined to the substrate again. PET-MAD, with D3, tries 48 placings of the two relaxed slabs as rigid bodies, and r²SCAN+rVV10 relaxes the best. That cell ends 0.78 J/m² above the first, so the first is reported. In the reported joined cell, NbP's outer plane is still wholly of Nb. The other bare slab is the search's own, and may not be its lowest.", "check_against_measurements": {"summary": "The works were compared with published values for 30 pairs. The 6 pairs of solid elements, whose values rest on estimated surface energies, were 0.27 J/m² off (root mean square), but the 24 of a metal on a carbide, nitride or boride, mostly measured as liquid drops and then raised by 28% (the median by which the solid metals' calculated surface energies exceed their liquids' measured surface tensions), were 1.3 J/m² too high on average, and their differences hardly beat predicting none (1.15 against 1.26 J/m²). The work functions of 41 faces, nearly all of elements, were 0.31 eV off, and 0.11 eV too low on average. Works between other compounds, and the distance, are unchecked. About a fifth of the library was added after this comparison: most of its magnets, ordered alloys and semimetals, every crystal of over 24 atoms, and those with Pr, Nd or a noble gas.", "properties": {"work of separation": {"bar": "missed, with an error in a change of 1.18 J/m², against a bar of 0.45 and 1.44 for predicting no change", "least_change_taken_as_resolved": "1.45 J/m²"}, "contact potential": {"bar": "missed, with an error in a change of 0.41 eV, against a bar of 0.30 and 0.82 for predicting no change", "least_change_taken_as_resolved": "0.45 eV"}}}, "warnings": ["Nothing tests how far the two crystals would react in time, or whether this interface could be grown. Other faces, endings or oxygen contents can give very different values."], "caution": "Some of these results are doubtful; see the notes after them.", "substrate": {"formula": "NbP", "space_group": "I4_1md", "lattice_lengths_A": [3.334, 3.334, 11.399], "face": "(001)", "cells_in_the_ending": 1, "outer_planes_before_relaxing": "Nb, P at 0.9 Å, Nb at 2.8 Å", "on_the_relaxed_bare_face": "each element's outermost atom lies at a depth of 0.0 Å for P and 0.9 Å for Nb", "bare_work_function_eV": 4.6}, "film": {"formula": "MoSi2", "space_group": "I4/mmm", "lattice_lengths_A": [3.198, 3.198, 7.817], "face": "(001)", "cells_in_the_ending": 1, "outer_planes_before_relaxing": "Si, Mo at 1.3 Å, Si at 2.6 Å", "on_the_relaxed_bare_face": "each element's outermost atom lies at a depth of 0.0 Å for Si and 1.1 Å for Mo", "note": "The lattice lengths are the unstrained crystal's, and the bare levels the strained film's.", "bare_work_function_eV": 4.65}, "fit": "1 cell of MoSi₂(001) on 1 of NbP(001), with [010] along [010], in 11.1 Å² and 19 atoms; the film is strained by +4.3% and +4.3% in the plane and −0.6% along its normal", "values": {"work_of_separation_J_per_m2": 3.63, "shortest_distance_across_A": 2.54, "contact_potential_eV": 0.05}, "standard_errors": {}, "definitions": {"work_of_separation_J_per_m2": "The energy to part the interface into two relaxed slabs, with the film still strained.", "shortest_distance_across_A": "The shortest distance between an atom of the substrate and one of the film.", "contact_potential_eV": "The film's work function less the substrate's, on the bare faces that join."}, "search": ["the learned potential PET-MAD, with D3's dispersion, relaxed 32 placings, and has a work of separation of 5.06 J/m² for this one, against its own bare slabs", "NbP ends, before relaxing and in one cell of its face, in Nb, P at 0.9 Å, Nb at 2.8 Å", "MoSi₂ ends, before relaxing and in one cell of its face, in Si, Mo at 1.3 Å, Si at 2.6 Å"], "other_endings": [], "bonding": "shortest distance across 2.54 Å (Si–Nb, the film's atom first); contacts within 1.17 times their covalent radii and 0.7 Å of both atoms' shortest: Si–Nb 18.0 per nm² at 2.54 Å", "structure": {"cell_A": [[3.334, 0.0, 0.0], [0.0, 3.334, 0.0], [0.0, 0.0, 38.4]], "symbols": "P Nb P Nb P Nb P Nb P Nb Si Mo Si Si Mo Si Si Mo Si", "substrate_atoms": 10, "positions_from_the_learned_potential_A": [[1.67, 1.66, 7.16], [0.0, 3.33, 8.05], [0.0, 1.66, 9.98], [1.67, 3.33, 10.95], [0.0, 0.0, 12.84], [1.67, 1.67, 13.78], [1.66, 3.33, 15.68], [3.33, 1.67, 16.62], [1.66, 1.67, 18.52], [3.33, 0.01, 19.42], [3.32, 1.67, 31.24], [1.66, 0.01, 30.06], [3.32, 1.67, 28.79], [1.66, 0.01, 27.52], [3.32, 1.68, 26.26], [1.66, 0.01, 24.97], [3.32, 1.68, 23.73], [1.66, 0.0, 22.42], [3.32, 1.67, 21.32]], "relaxed_positions_A": [[1.67, 1.66, 7.16], [0.0, 3.33, 8.05], [0.0, 1.66, 9.98], [1.67, 3.33, 10.95], [0.0, 0.0, 12.84], [1.67, 1.67, 13.78], [1.67, 3.33, 15.69], [3.33, 1.67, 16.64], [1.66, 1.67, 18.54], [3.33, 0.0, 19.45], [3.33, 1.67, 31.31], [1.66, 0.0, 30.14], [3.33, 1.67, 28.86], [1.66, 0.0, 27.59], [3.33, 1.67, 26.33], [1.66, 0.0, 25.05], [3.33, 1.67, 23.78], [1.66, 0.0, 22.46], [3.33, 1.67, 21.37]], "largest_force_eV_per_A": 0.026}, "notes_on_the_results": {"warnings": ["Alone, the slab of NbP has rearranged, moving an atom of Nb by 2.0 Å. Its bare levels are that slab's, and the work is measured against it.", "The new slab is one more start, and not a search of the face's reconstructions, and the second joined cell is one more placing. A lower joined cell would have a higher work, and could have another line-up and dipole. The comparison with measurements had each search's own bare slabs and joined cell, so it doesn't test a work that is found this way."]}, "run_times": ["structure search with the learned potential PET-MAD and D3 (19 atoms): 71 s on 16 vCPUs (AMD EPYC).", "r²SCAN+rVV10 relaxation of a slab in our DFT code, 3 runs (9 to 19 atoms): 18 to 33 s each on 16 vCPUs (AMD EPYC).", "r²SCAN+rVV10 single point of a slab in our DFT code, 3 runs (9 to 19 atoms): 7 to 36 s each on 16 vCPUs (AMD EPYC, Intel Xeon).", "r²SCAN+rVV10 single point of a slab in our DFT code, 5 runs (9 to 19 atoms): 12 to 73 s each on 8 vCPUs (Intel Xeon).", "r²SCAN+rVV10 relaxation of a slab in our DFT code, 2 runs (10 to 19 atoms): 36 to 90 s each on 8 vCPUs (Intel Xeon).", "search of a film's placings with the learned potential PET-MAD and D3 (19 atoms): 29 s on 16 vCPUs (AMD EPYC)."]}